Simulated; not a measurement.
{"formula": "Li3Sr2YbBiSb2", "space_group": "Amm2", "property": "relaxed structure and formation energy", "method": {"name": "r²SCAN+rVV10", "program": "our DFT code", "known_error": "On compounds with a large volume per atom in our tests, it missed measured formation enthalpies by 0.06 eV per atom and volumes by 1.7% on average. Its competing phases and elements may have used any of our builds. Put on one zero, their energies agreed within 0.13 meV per atom in nine of ten, but about one magnetic run in fifty ended in another state."}, "notes": ["A learned potential took the relaxation's first steps, and DFT finished it. No distortion of lower symmetry was looked for, except any that an order of spins or orbitals brings, so the crystal may be unstable against one.", "The values with spin–orbit coupling rest on a further run, with no atom moved. All the others leave it out. In our tests on six compounds, our DFT code and VASP differed by 0.01 eV per atom on average in the coupling's effect on the formation energy.", "The hull is built from a list of measured and predicted phases of these elements, in the same method. Most of those were relaxed by a learned potential and then loosely by DFT, which in a few left the potential's cell as it was.", "Without spin–orbit coupling, which lowers free atoms of Tl, Pb, Bi and Po, the cohesive energy is too high.", "A label such as Li1 counts that element's sites, in the structure's order.", "Our list of phases has no other structure of this formula, so none was compared.", "r²SCAN binds trivalent Yb too weakly, by about 0.6 eV for each Yb atom beyond its usual error, and divalent YbCl₂ by 0.4, in our tests against measurement."], "caution": "Some of these results are doubtful; see the notes after them.", "values": {"formation_energy_eV_per_atom": -1.043, "energy_above_hull_meV_per_atom": 27, "cohesive_energy_eV_per_atom": 3.17, "band_gap_eV": 0.06, "gap_is_direct": true, "least_direct_gap_eV": 0.06, "density_g_per_cm3": 5.6, "volume_Å3_per_atom": 27.05, "magnetic_order": "none", "formation_energy_with_spin_orbit_eV_per_atom": -1.027, "band_gap_with_spin_orbit_eV": 0.0, "states_at_fermi_level_with_spin_orbit_per_eV_per_atom": null, "dimensions_of_bonding": 3, "is_polar": true, "nearest_neighbours_Å": {"Li–Sb": 2.94, "Li–Bi": 2.95, "Yb–Sb": 3.21, "Sr–Sb": 3.32}, "neighbours": {"Li1": "2 Sb at 2.94 Å, 2 Bi at 3.07 Å, 2 Li at 3.26 Å, 2 Yb at 3.53 Å and 4 Sr at 3.70 Å", "Li2": "2 Bi at 2.95 Å, 2 Sb at 2.98 and 3.12 Å, 2 Li at 3.13 and 3.26 Å, 4 Sr (2 at 3.45 and 2 at 3.78 Å) and 2 Yb at 3.66 Å", "Sr": "4 Sb (2 at 3.32 and 2 at 3.33 Å), 1 Bi at 3.38 Å, 6 Li (2 at 3.45, 2 at 3.70 and 2 at 3.78 Å), 2 Yb at 3.93 and 4.02 Å and 2 Sr at 4.02 Å", "Yb": "4 Sb at 3.21 Å, 1 Bi at 3.21 Å, 6 Li (2 at 3.53 and 4 at 3.66 Å) and 4 Sr (2 at 3.93 and 2 at 4.02 Å)", "Bi": "6 Li (4 at 2.95 and 2 at 3.07 Å), 1 Yb at 3.21 Å and 2 Sr at 3.38 Å", "Sb": "3 Li (1 at 2.94, 1 at 2.98 and 1 at 3.12 Å), 2 Yb at 3.21 Å and 4 Sr (2 at 3.32 and 2 at 3.33 Å)"}, "lowest_mixture_of_other_formulas": [{"formula": "LiSrBi", "space_group": "Pnma", "share_of_atoms": 0.333, "formation_energy_eV_per_atom": -1.011, "structure_is_from": "the Materials Project"}, {"formula": "LiSrSb", "space_group": "Pnma", "share_of_atoms": 0.333, "formation_energy_eV_per_atom": -1.14, "structure_is_from": "the Materials Project"}, {"formula": "LiYbSb", "space_group": "Pnma", "share_of_atoms": 0.333, "formation_energy_eV_per_atom": -1.058, "structure_is_from": "the Materials Project"}], "energy_above_that_mixture_meV_per_atom": 27}, "structure": {"cell": {"a": 4.684, "b": 13.276, "c": 7.831}, "sites": [["Li", "2a", 0, 0, 0], ["Li", "4d", 0, 0.1177, 0.3652], ["Sr", "4e", 0.5, 0.2155, 0.024], ["Yb", "2b", 0.5, 0, 0.6635], ["Bi", "2b", 0.5, 0, 0.2535], ["Sb", "4d", 0, 0.1591, 0.7387]], "relaxed_in": "r²SCAN+rVV10", "before_relaxation": {"source": "a calculated one from the Open Quantum Materials Database", "space_group": "Amm2", "cell": {"a": 4.708, "b": 13.352, "c": 7.844}, "sites": [["Li", "2a", 0, 0, 0], ["Li", "4d", 0, 0.1189, 0.3663], ["Sr", "4e", 0.5, 0.215, 0.0259], ["Yb", "2b", 0.5, 0, 0.6663], ["Bi", "2b", 0.5, 0, 0.2538], ["Sb", "4d", 0, 0.1607, 0.7404]]}}, "notes_on_the_results": {"notes": ["With a gap as narrow as this crystal's, r²SCAN+rVV10 can put the wrong valley lowest, as it does in Ge.", "The formation energy is relative to bcc Li, fcc Sr (ferromagnetic in r²SCAN+rVV10, unlike the real metal; the moments lower that metal by about 8 meV per Sr atom), fcc Yb, rhombohedral Bi and rhombohedral Sb.", "No moments survive from a start with parallel spins.", "The band gap is direct, at Γ. r²SCAN puts ytterbium's filled 4f states too high, so the real gap may be much wider than r²SCAN's.", "With spin–orbit coupling it has no gap, as the valence and conduction bands touch."]}, "run_times": {"relaxation_and_ground_state": ["The learned potential PET-MAD, first guess at the structure, which DFT may not use (9 atoms): 9 s on 4 vCPUs (AMD EPYC).", "Our DFT code, r²SCAN+rVV10 single point, 4 runs (9 atoms): from 19 s (144 k-points, light settings) to 36 s (144 k-points, spin-polarised, light settings) on 4 vCPUs (Intel Xeon), summing to 1.7 min.", "Our DFT code, r²SCAN+rVV10 single point (9 atoms, 360 k-points): 13 s on 16 vCPUs (Intel Xeon).", "Our DFT code, r²SCAN+rVV10 relaxation, 2 runs (9 atoms): 12 s (80 k-points, 6 steps) and 16 s (150 k-points, 2 steps) on 16 vCPUs.", "Our DFT code, r²SCAN+rVV10 single point with band energies (9 atoms, 180 k-points, bands at 172 k-points): 24 s on 16 vCPUs (Intel Xeon).", "Our DFT code, r²SCAN+rVV10 single point with band energies (9 atoms, 180 k-points, bands at 5 k-points): 30 s on 4 vCPUs (Intel Xeon).", "Our DFT code, r²SCAN+rVV10+SOC single point with band energies (9 atoms, 120 k-points, bands at 10 k-points): 19 s on 16 vCPUs (Intel Xeon).", "Our DFT code, r²SCAN+rVV10+SOC single point with density of states (9 atoms, 90 k-points, 720-point k-mesh for the density of states): 2.6 min on 16 vCPUs (Intel Xeon).", "Together these used 73 vCPU-minutes."]}}